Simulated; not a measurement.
{"formula": "ThRu2SiC", "space_group": "Cmcm", "property": "relaxed structure and formation energy", "method": {"name": "r²SCAN", "program": "our DFT code", "known_error": "On alloys and other crystals with few anions or none in our tests, it missed measured formation enthalpies by 0.05 eV per atom and volumes by 1.5% on average. Its competing phases and elements may have used any of our builds. Put on one zero, their energies agreed within 0.13 meV per atom in nine of ten, but about one magnetic run in fifty ended in another state."}, "notes": ["A learned potential took the relaxation's first steps, and DFT finished it. No distortion of lower symmetry was looked for, except any that an order of spins or orbitals brings, so the crystal may be unstable against one.", "The values with spin–orbit coupling rest on a further run, with no atom moved. All the others leave it out. In our tests on ThN and ThTe, the coupling raised the formation energy by 0.01 eV per atom in our DFT code, but by 0.06 and 0.03 in VASP.", "The hull is built from a list of measured and predicted phases of these elements, in the same method. Most of those were relaxed by a learned potential and then loosely by DFT, which in a few left the potential's cell as it was.", "In our tests the cohesive energies of 22 transition metals missed by 0.4 eV per atom on average, and a compound carries its elements' errors in proportion.", "In our tests the cohesive energies of Th to Cm missed by up to 1 eV per atom.", "The states at the Fermi level are averaged over about 0.1 eV.", "Our list of phases has no other structure of this formula, so none was compared.", "Thorium has no stable isotope, so this crystal is radioactive."], "values": {"formation_energy_eV_per_atom": -0.677, "energy_above_hull_meV_per_atom": 0, "cohesive_energy_eV_per_atom": 6.84, "band_gap_eV": 0.0, "states_at_fermi_level_per_eV_per_atom": 0.37, "unenhanced_sommerfeld_coefficient_mJ_per_K2_per_mol_of_atoms": 0.86, "density_g_per_cm3": 9.97, "volume_Å3_per_atom": 15.8, "magnetic_order": "none", "formation_energy_with_spin_orbit_eV_per_atom": -0.679, "band_gap_with_spin_orbit_eV": 0.0, "states_at_fermi_level_with_spin_orbit_per_eV_per_atom": 0.37, "dimensions_of_bonding": 3, "is_polar": false, "nearest_neighbours_Å": {"Ru–C": 1.88, "Ru–Si": 2.51, "Th–C": 2.74}, "neighbours": {"Th": "4 C at 2.74 Å, 3 Si (2 at 3.14 and 1 at 3.15 Å), 10 Ru (4 at 3.19, 2 at 3.43 and 4 at 3.44 Å) and 2 Th at 3.79 Å", "Ru": "1 C at 1.88 Å, 3 Si at 2.51 Å, 3 Ru (1 at 2.78 and 2 at 2.87 Å) and 5 Th (2 at 3.19, 1 at 3.43 and 2 at 3.44 Å)", "Si": "6 Ru at 2.51 Å and 3 Th (2 at 3.14 and 1 at 3.15 Å)", "C": "2 Ru at 1.88 Å (180° apart) and 4 Th at 2.74 Å [CRu₂Th₄ octahedron, angles 85 to 95°]"}, "shortest_distances_of_other_pairs_Å": {"Si–Si": 3.95}, "lowest_mixture_of_other_formulas": [{"formula": "ThRu2Si2", "space_group": "I4/mmm", "share_of_atoms": 0.5, "formation_energy_eV_per_atom": -0.992, "structure_is_from": "the Materials Project"}, {"formula": "Th2Ru6C5", "space_group": "P4/mbm", "share_of_atoms": 0.289, "formation_energy_eV_per_atom": -0.258, "structure_is_from": "the Materials Project"}, {"formula": "Th11Ru12C18", "space_group": "I-43m", "share_of_atoms": 0.195, "formation_energy_eV_per_atom": -0.386, "structure_is_from": "the Materials Project"}, {"formula": "ThRu3C", "space_group": "Pm-3m", "share_of_atoms": 0.016, "formation_energy_eV_per_atom": -0.301, "structure_is_from": "the Materials Project"}], "energy_above_that_mixture_meV_per_atom": -26}, "structure": {"cell": {"a": 3.948, "b": 11.183, "c": 7.159}, "sites": [["Th", "4c", 0, 0.4445, 0.25], ["Ru", "8f", 0, 0.1641, 0.056], ["Si", "4c", 0, 0.7258, 0.25], ["C", "4a", 0, 0, 0]], "relaxed_in": "r²SCAN", "before_relaxation": {"source": "a calculated one from the Alexandria database", "space_group": "Cmcm", "cell": {"a": 3.947, "b": 11.256, "c": 7.204}, "sites": [["Th", "4c", 0, 0.4455, 0.25], ["Ru", "8f", 0, 0.1644, 0.0559], ["Si", "4c", 0, 0.7267, 0.25], ["C", "4a", 0, 0, 0]]}}, "notes_on_the_results": {"notes": ["Through its 4 C, Th shares edges with 4 Th, and corners with 4 Th (Th–C–Th 180°). That count leaves out Ru and Si.", "The formation energy is relative to fcc Th, hcp Ru, diamond Si and graphite.", "The relaxed crystal is itself among the listed phases, one from Alexandria.", "No lower state came from starting with parallel spins."]}, "run_times": {"relaxation_and_ground_state": ["The learned potential PET-MAD, first guess at the structure, which DFT may not use (10 atoms): 21 s on 4 vCPUs (AMD EPYC).", "Our DFT code, r²SCAN single point, 5 runs (10 atoms): from 10 s (240 k-points, light settings) to 41 s (540 k-points) on 4 vCPUs (Intel Xeon), summing to 1.9 min.", "Our DFT code, r²SCAN relaxation (10 atoms, 240 k-points, 6 steps): 11 s on 16 vCPUs (Intel Xeon).", "Our DFT code, r²SCAN single point with band energies (10 atoms, 300 k-points, bands at 244 k-points): 29 s on 16 vCPUs (Intel Xeon).", "Our DFT code, r²SCAN single point with density of states (10 atoms, 108 k-points, 864-point k-mesh for the density of states): 12 s on 16 vCPUs (Intel Xeon).", "Our DFT code, r²SCAN+SOC single point with density of states (10 atoms, 108 k-points, 864-point k-mesh for the density of states): 27 s on 16 vCPUs (Intel Xeon).", "Together these used 30 vCPU-minutes."]}}